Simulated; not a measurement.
{"formula": "SiC", "space_group": "R3m", "property": "point defect", "of": {"defect": "interstitial Si"}, "method": {"name": "r²SCAN supercell at one k-point, searched from several starting structures in PBEsol, corrected for its size, and set against HSE06's band edges", "program": "VASP 6.6.1, with our DFT code for the band edges and the permittivity, and pydefect 0.10.1 for the correction"}, "notes": ["Charges from +4 to 0 were calculated, in a supercell of 144 atoms whose images lie 9.2 Å apart. There, at one mean-value k-point, away from Γ, VASP relaxed 23 defect structures with PBEsol, and then, with r²SCAN, the best at each charge that the defect held. A relaxation stops, often at its first step in the second functional, once it is predicted to gain under 4 meV more in the first or 8 meV in the second, and that gain is counted. One that runs out of steps may have up to 50 meV left. The size correction (after Kumagai and Oba) uses a static permittivity of 9.8 to 10.1 by axis.", "The remaining notes are on the crystal's structure and ground state.", "The gap in r²SCAN is typically 20 to 30% too narrow, by our tests."], "caution": "Some of these results are doubtful; see the notes after them.", "structure": {"cell": {"a": 3.079, "c": 60.41}, "sites": [["Si", "3a", 0, 0, 0], ["Si", "3a", 0, 0, 0.0834], ["Si", "3a", 0, 0, 0.2083], ["Si", "3a", 0, 0, 0.2917], ["Si", "3a", 0, 0, 0.4584], ["Si", "3a", 0, 0, 0.5833], ["Si", "3a", 0, 0, 0.7084], ["Si", "3a", 0, 0, 0.8333], ["C", "3a", 0, 0, 0.0312], ["C", "3a", 0, 0, 0.1146], ["C", "3a", 0, 0, 0.2395], ["C", "3a", 0, 0, 0.3229], ["C", "3a", 0, 0, 0.4896], ["C", "3a", 0, 0, 0.6147], ["C", "3a", 0, 0, 0.7397], ["C", "3a", 0, 0, 0.8646]], "relaxed_in": "r²SCAN", "starting_structure": "a measured one from the Crystallography Open Database"}, "values": {"host_band_gap_eV": 2.61, "stable_charges": [4, 2, 1, 0], "further_charges_may_be_stable": true, "transition_levels": [{"charges": "+4/+2", "above_valence_band_eV": 1.12, "below_conduction_band_eV": 1.49}, {"charges": "+2/+1", "above_valence_band_eV": 2.44, "below_conduction_band_eV": 0.17}, {"charges": "+1/0", "above_valence_band_eV": null, "below_conduction_band_eV": null}], "formation_energy_with_fermi_level_at_valence_band_top_eV": {"+4": 2.71, "+3": 4.01, "+2": 4.95, "+1": 7.39, "0": null}, "formation_energy_with_fermi_level_in_mid_gap_eV": 7.56, "growth_for_these_energies": {"favours_the_defect": "most", "chemical_potentials_from_elements_at_0_K_eV": {"Si": 0.0}, "in_equilibrium_with": ["elemental Si"]}, "opposite_growth": {"chemical_potentials_from_elements_at_0_K_eV": {"Si": -0.6}, "in_equilibrium_with": ["elemental C"], "adds_to_formation_energy_eV": 0.6}, "unpaired_electrons": {"+4": 0, "+2": 0, "+1": 1}, "capture_of_a_carrier": {"charge_before": 4, "captures": "electron", "zero_phonon_line_eV": 1.31, "relaxation_energy_eV": 0.11, "mean_phonon_energy_meV": null, "huang_rhys_factor": null, "classical_barrier_to_nonradiative_capture_eV": null, "emission_peak_if_radiative_eV": 1.2, "emission_width_at_300_K_eV": 0.18}}, "ground_state": {"method": "r²SCAN", "program": "our DFT code", "energy_above_hull_meV_per_atom": 0, "magnetic_order": "none"}, "notes_on_the_results": {"notes": ["Aligned by the mean electrostatic potential, HSE06's valence-band top lies 0.49 eV below r²SCAN's, and its conduction-band bottom 0.02 eV above r²SCAN's, whose gap is 2.10 eV with the supercell's settings. Unless it is said below, a deep level stays put while those edges move, so its depth changes by that edge's shift.", "The level (+4/+2) takes more than one electron at once (negative U), and there the charge +3 lies 0.18 eV higher. The level (+1/0) isn't given: a further electron may well be held like the one before it, but this method can't show how deeply. It isn't known whether the defect can turn negative. At a charge of +1 the electron has a wide orbital made of the band's own states, so that electron's energy is counted from the conduction-band bottom, and moves with it from r²SCAN to HSE06.", "At a charge of +2, it has 3 C at 1.87 Å. At a charge of +1, with one unpaired electron and 33% of the atoms' spin on six Si, it has 3 C at 1.87 Å. At a charge of +4, it has 4 C at 1.83 Å.", "At a charge of +4 the defect can capture an electron from the conduction-band bottom, which frees 1.31 eV. The atoms then move, by 0.5 amu^½ Å in mass-weighted distance, and give 0.11 eV to phonons, so the emission peaks at 1.20 eV. Of that relaxation, 0.05 eV is the correction for the cell's size, mostly for the ions' polarisation beyond it. The motion and its forces are only those within the cell. They relax too little within the cell for the phonons' energy to be told from noise, but by a classical estimate the band is 0.18 eV wide at half its height at 300 K. As it came, that energy is 102 meV, for a Huang–Rhys factor of 1.1, which is only for information. The two states' parabolas cross 3.1 eV up, which is the classical barrier to capture without light. Any error in HSE06's gap passes into these energies. This capture is at the level (+4/+3), 1.30 eV above the valence-band top and 1.31 eV below the conduction-band bottom. That isn't among the levels above, since the state at a charge of +3 misses being stable by 0.18 eV where it comes nearest. In that state, with one unpaired electron and 42% of the atoms' spin on seven Si, it has 4 C at 1.84 Å. With so little relaxation the barrier can't be told from noise either. In our tests in GaN, this method's emission peaks were 0.15 to 0.9 eV too low.", "These further numbers aren't settled. By r²SCAN's own states, at +4, +3, +2, +1 and 0, (+1/0) lies 0.05 eV inside the conduction band. A carrier in a wide orbital is counted from its band edge there, and moves with it from r²SCAN to HSE06. The energy of so spread an electron depends on the cell. At its one k-point, the perfect crystal's lowest empty level lies 0.27 eV above the conduction-band bottom.", "These numbers aren't settled, and are only for information. With the Fermi level at the valence-band top, the formation energy came out at 9.94 eV or less at a charge of 0. A bound isn't a run's energy, but that of the next charge with a weakly bound carrier added.", "The size correction reaches 2.3 eV, so the energy at a charge of +4 is less sure. Each charge's spin was chosen at a k-point that splits degenerate levels, and in PBEsol unless another came close there, so a higher one may be the true one. Only its likeliest places were calculated, so a lower one may have been missed. Only the nearest neighbours are listed, so longer bonds may be left out. HSE06 often makes so wide a gap too narrow, by a few tenths of an eV or, in the widest, by over 2 eV, so levels may lie further from one edge or both than is given, and one just inside the true gap may be missed. The edges' error also passes into the formation energies of charged states, and of those with a shallow or localised carrier."], "on_the_method": {"known_error": "This sort of defect wasn't checked systematically, but donors' levels deeper than 0.1 eV were 0.4 eV from measured ones on average, and anion vacancies' 0.6 eV; formation energies were 0.5 eV off for Schottky and Frenkel pairs, nearly all in halides, and a like calculation of neutral oxygen vacancies was 0.8 eV off."}}, "run_times": {"this_property": ["Our DFT code, r²SCAN single point (16 atoms, 64 k-points): 6 s on 4 vCPUs (Intel Xeon 6975P-C).", "Our DFT code, HSE06 single point with band energies (16 atoms, 64 k-points, bands at 1 k-point): 32 s on 16 vCPUs (Intel Xeon).", "Our DFT code, r²SCAN single point with band energies (16 atoms, 121 k-points, bands at 4 k-points): 5 s on 4 vCPUs (AMD EPYC 9R45).", "Our DFT code, r²SCAN DFPT Γ-point phonons, permittivity and Born charges with their ground state (16 atoms, 64 k-points, further k-points of its own for the field's response): 25 s on 16 vCPUs (AMD EPYC).", "pydefect, finite-size charge corrections, 23 runs: 2 to 4 s each on 4 vCPUs, summing to 63 s.", "Its runs, timed or not, include those on the perfect crystal, and any on an element, but not those behind its hull of competing phases."]}}